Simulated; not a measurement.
{"material": "amorphous Hf₀.₈Si₀.₂O₁.₂₂N₀.₅₂ on GaN", "family": "amorphous insulators on GaN and silicon carbide", "design": {"channel": "GaN", "host": "Hf", "guest": "Si", "share": 0.2, "nitrogen": 0.3}, "what": "one periodic stack of amorphous Hf₀.₈Si₀.₂O₁.₂₂N₀.₅₂ and GaN(0001), with two interfaces", "formula": "Ga120Hf33H18N144O55Si8", "method": "Quenched from the melt with the learned potential PET-MAD, and partly relaxed in r²SCAN with the channel's inner planes held. The barriers use this stack's line-up, HSE06 edges for the channel, and dielectric-dependent PBE0 edges for the vibrating glass. The channel is two mirrored halves, whose backs are capped with hydrogen and face each other across a gap.", "check_against_measurements": {"summary": "Barriers for holes were compared with 18 photoemission values from three groups, mostly of simple oxides on GaN. A change of insulator within one group's values was 0.63 eV off, against 1.03 eV for predicting no change, but among the metal oxides alone it was hardly better than predicting no change. Barriers for electrons failed the same check (1.6 eV off, no better than no change), and oxynitrides, the interface's own dipole and the other properties are unchecked.", "properties": {"barrier for holes": {"bar": "missed, with an error in a change of 0.63 eV, where 0.5 was allowed and predicting no change gives 1.03", "least_change_taken_as_resolved": "0.65 eV"}}, "failed": {"barrier for electrons": "an error in a change of 1.63 eV, against a bar of 0.50 and 1.60 for predicting no change"}}, "known_limit": "Against 12 measured cases on GaN and SiC, ten of this method's conduction edges were within about 0.8 eV, as often high as low. MgO's was about 3 eV too low, and that of an oxide of Al and Ti 1.5 eV too high. So a change in the barrier for electrons between insulators was no better than predicting none.", "caveats": ["By our own rule, a cell is partly crystallised if its cations' strongest Bragg peak is over half a perfect crystal's. Glassy ones have 0.15 to 0.4 of it, and some lie between.", "The hybrid's gaps of these glasses can miss those of real films by about 2 eV either way. Silica's is 9.9 eV against a measured 8.9 (Afanas'ev and Stesmans, 2000), and MgO's barriers on GaN are 2.3 eV for holes and 0.1 for electrons, against a measured 1.2 and 2.8 (Supardan and colleagues, 2019)."], "against_photoemission": "This very pair wasn't compared. In the check's HfO₂ on GaN, the barrier for holes is 0.31 eV above the median of 2 series of measurements (whose values span 1.3 eV). Nitrogen moves the valence edge, and this design may miss by another amount.", "quench_ps": 13.8, "partly_crystallised": false, "strongest_bragg_peak_of_the_cations": 0.254, "barriers_ev": {"electrons": 1.549, "holes": 0.036}, "r2scan_gap_at_one_k_point_ev": 1.403, "largest_force_left_ev_angstrom": 0.103, "structure_from_learned_potential": {"lattice_angstrom": [[9.567, 5.524, 0.0], [-9.567, 5.524, 0.0], [0.0, 0.0, 45.83]], "sites_fractional": [["Ga", 0.9982, 0.504, 0.6118], ["Ga", 0.1626, 0.8342, 0.6128], ["Ga", 0.9946, 0.9982, 0.6088], ["Ga", 0.1636, 0.3354, 0.6109], ["Ga", 0.3272, 0.6646, 0.6131], ["Ga", 0.3253, 0.1686, 0.6125], ["Ga", 0.4932, 0.4991, 0.6137], ["Ga", 0.6631, 0.8313, 0.6099], ["Ga", 0.4973, 0.0013, 0.6048], ["Ga", 0.6629, 0.3368, 0.6133], ["Ga", 0.8311, 0.6654, 0.6137], ["Ga", 0.8343, 0.1704, 0.6113], ["N", 0.1672, 0.6709, 0.5979], ["N", 0.3302, 0.0028, 0.599], ["N", 0.1599, 0.1662, 0.5971], ["N", 0.3307, 0.5021, 0.5977], ["N", 0.4969, 0.8334, 0.5981], ["N", 0.4934, 0.3319, 0.5986], ["N", 0.6632, 0.665, 0.5988], ["N", 0.8278, 0.0001, 0.5974], ["N", 0.6658, 0.1694, 0.5991], ["N", 0.8292, 0.4986, 0.5976], ["N", 0.9951, 0.832, 0.5973], ["N", 0.9971, 0.3363, 0.5982], ["Ga", 0.1669, 0.667, 0.5557], ["Ga", 0.3305, 0.0002, 0.555], ["Ga", 0.1662, 0.1671, 0.5549], ["Ga", 0.3337, 0.5004, 0.5556], ["Ga", 0.4991, 0.8313, 0.5546], ["Ga", 0.4994, 0.3336, 0.5561], ["Ga", 0.6667, 0.6653, 0.5559], ["Ga", 0.8327, 0.0001, 0.5548], ["Ga", 0.6685, 0.1695, 0.555], ["Ga", 0.8331, 0.5002, 0.5557], ["Ga", 0.9987, 0.832, 0.5552], ["Ga", 0.0003, 0.3346, 0.5554], ["N", 0.0, 0.5, 0.5416], ["N", 0.1667, 0.8333, 0.5416], ["N", 0.0, 0.0, 0.5416], ["N", 0.1667, 0.3333, 0.5416], ["N", 0.3333, 0.6667, 0.5416], ["N", 0.3333, 0.1667, 0.5416], ["N", 0.5, 0.5, 0.5416], ["N", 0.6667, 0.8333, 0.5416], ["N", 0.5, 0.0, 0.5416], ["N", 0.6667, 0.3333, 0.5416], ["N", 0.8333, 0.6667, 0.5416], ["N", 0.8333, 0.1667, 0.5416], ["Ga", 0.0, 0.5, 0.4989], ["Ga", 0.1667, 0.8333, 0.4989], ["Ga", 0.0, 0.0, 0.4989], ["Ga", 0.1667, 0.3333, 0.4989], ["Ga", 0.3333, 0.6667, 0.4989], ["Ga", 0.3333, 0.1667, 0.4989], ["Ga", 0.5, 0.5, 0.4989], ["Ga", 0.6667, 0.8333, 0.4989], ["Ga", 0.5, 0.0, 0.4989], ["Ga", 0.6667, 0.3333, 0.4989], ["Ga", 0.8333, 0.6667, 0.4989], ["Ga", 0.8333, 0.1667, 0.4989], ["N", 0.1667, 0.6667, 0.4849], ["N", 0.3333, 1.0, 0.4849], ["N", 0.1667, 0.1667, 0.4849], ["N", 0.3333, 0.5, 0.4849], ["N", 0.5, 0.8333, 0.4849], ["N", 0.5, 0.3333, 0.4849], ["N", 0.6667, 0.6667, 0.4849], ["N", 0.8333, 1.0, 0.4849], ["N", 0.6667, 0.1667, 0.4849], ["N", 0.8333, 0.5, 0.4849], ["N", 0.0, 0.8333, 0.4849], ["N", 1.0, 0.3333, 0.4849], ["Ga", 0.1667, 0.6667, 0.4422], ["Ga", 0.3333, 1.0, 0.4422], ["Ga", 0.1667, 0.1667, 0.4422], ["Ga", 0.3333, 0.5, 0.4422], ["Ga", 0.5, 0.8333, 0.4422], ["Ga", 0.5, 0.3333, 0.4422], ["Ga", 0.6667, 0.6667, 0.4422], ["Ga", 0.8333, 1.0, 0.4422], ["Ga", 0.6667, 0.1667, 0.4422], ["Ga", 0.8333, 0.5, 0.4422], ["Ga", 0.0, 0.8333, 0.4422], ["Ga", 1.0, 0.3333, 0.4422], ["N", 0.0, 0.5, 0.4282], ["N", 0.1667, 0.8333, 0.4282], ["N", 0.0, 0.0, 0.4282], ["N", 0.1667, 0.3333, 0.4282], ["N", 0.3333, 0.6667, 0.4282], ["N", 0.3333, 0.1667, 0.4282], ["N", 0.5, 0.5, 0.4282], ["N", 0.6667, 0.8333, 0.4282], ["N", 0.5, 0.0, 0.4282], ["N", 0.6667, 0.3333, 0.4282], ["N", 0.8333, 0.6667, 0.4282], ["N", 0.8333, 0.1667, 0.4282], ["Ga", 0.0, 0.5, 0.3855], ["Ga", 0.1667, 0.8333, 0.3855], ["Ga", 0.0, 0.0, 0.3855], ["Ga", 0.1667, 0.3333, 0.3855], ["Ga", 0.3333, 0.6667, 0.3855], ["Ga", 0.3333, 0.1667, 0.3855], ["Ga", 0.5, 0.5, 0.3855], ["Ga", 0.6667, 0.8333, 0.3855], ["Ga", 0.5, 0.0, 0.3855], ["Ga", 0.6667, 0.3333, 0.3855], ["Ga", 0.8333, 0.6667, 0.3855], ["Ga", 0.8333, 0.1667, 0.3855], ["N", 0.1667, 0.6667, 0.3716], ["N", 0.3333, 1.0, 0.3716], ["N", 0.1667, 0.1667, 0.3716], ["N", 0.3333, 0.5, 0.3716], ["N", 0.5, 0.8333, 0.3716], ["N", 0.5, 0.3333, 0.3716], ["N", 0.6667, 0.6667, 0.3716], ["N", 0.8333, 1.0, 0.3716], ["N", 0.6667, 0.1667, 0.3716], ["N", 0.8333, 0.5, 0.3716], ["N", 0.0, 0.8333, 0.3716], ["N", 1.0, 0.3333, 0.3716], ["H", 0.3333, 1.0, 0.3493], ["H", 0.1667, 0.1667, 0.3493], ["H", 0.3333, 0.5, 0.3493], ["H", 0.5, 0.8333, 0.3493], ["H", 0.6667, 0.6667, 0.3493], ["H", 0.6667, 0.1667, 0.3493], ["H", 0.8333, 0.5, 0.3493], ["H", 0.0, 0.8333, 0.3493], ["H", 1.0, 0.3333, 0.3493], ["Ga", 0.0016, 0.4988, 0.9978], ["Ga", 0.1731, 0.8324, 0.9983], ["Ga", 0.0054, 0.0, 0.0015], ["Ga", 0.1641, 0.3289, 0.0033], ["Ga", 0.3373, 0.671, 0.0008], ["Ga", 0.339, 0.1688, 0.0031], ["Ga", 0.5065, 0.4995, 0.0001], ["Ga", 0.6724, 0.8337, 0.9992], ["Ga", 0.5026, 0.999, 0.9972], ["Ga", 0.671, 0.3322, 0.0008], ["Ga", 0.8413, 0.6673, 0.9985], ["Ga", 0.835, 0.1681, 0.0019], ["N", 0.1687, 0.6653, 0.014], ["N", 0.3373, 0.0, 0.0136], ["N", 0.17, 0.1653, 0.0155], ["N", 0.3382, 0.5014, 0.0124], ["N", 0.506, 0.8342, 0.0132], ["N", 0.5047, 0.3363, 0.0154], ["N", 0.6721, 0.6664, 0.0129], ["N", 0.8375, 0.9987, 0.0144], ["N", 0.6646, 0.1629, 0.015], ["N", 0.8376, 0.5011, 0.0134], ["N", 0.006, 0.8329, 0.0133], ["N", 0.0006, 0.3348, 0.0154], ["Ga", 0.1662, 0.6662, 0.0564], ["Ga", 0.3341, 0.9991, 0.0563], ["Ga", 0.1668, 0.166, 0.0577], ["Ga", 0.3348, 0.501, 0.0565], ["Ga", 0.5014, 0.8345, 0.0562], ["Ga", 0.5013, 0.3342, 0.0574], ["Ga", 0.668, 0.6669, 0.0561], ["Ga", 0.8336, 0.9997, 0.0568], ["Ga", 0.6654, 0.1656, 0.0568], ["Ga", 0.8344, 0.5004, 0.0561], ["Ga", 0.0011, 0.8328, 0.0563], ["Ga", 0.9993, 0.3341, 0.0572], ["N", 0.0, 0.5, 0.0706], ["N", 0.1667, 0.8333, 0.0706], ["N", 0.0, 0.0, 0.0706], ["N", 0.1667, 0.3333, 0.0706], ["N", 0.3333, 0.6667, 0.0706], ["N", 0.3333, 0.1667, 0.0706], ["N", 0.5, 0.5, 0.0706], ["N", 0.6667, 0.8333, 0.0706], ["N", 0.5, 0.0, 0.0706], ["N", 0.6667, 0.3333, 0.0706], ["N", 0.8333, 0.6667, 0.0706], ["N", 0.8333, 0.1667, 0.0706], ["Ga", 0.0, 0.5, 0.1133], ["Ga", 0.1667, 0.8333, 0.1133], ["Ga", 0.0, 0.0, 0.1133], ["Ga", 0.1667, 0.3333, 0.1133], ["Ga", 0.3333, 0.6667, 0.1133], ["Ga", 0.3333, 0.1667, 0.1133], ["Ga", 0.5, 0.5, 0.1133], ["Ga", 0.6667, 0.8333, 0.1133], ["Ga", 0.5, 0.0, 0.1133], ["Ga", 0.6667, 0.3333, 0.1133], ["Ga", 0.8333, 0.6667, 0.1133], ["Ga", 0.8333, 0.1667, 0.1133], ["N", 0.1667, 0.6667, 0.1273], ["N", 0.3333, 1.0, 0.1273], ["N", 0.1667, 0.1667, 0.1273], ["N", 0.3333, 0.5, 0.1273], ["N", 0.5, 0.8333, 0.1273], ["N", 0.5, 0.3333, 0.1273], ["N", 0.6667, 0.6667, 0.1273], ["N", 0.8333, 1.0, 0.1273], ["N", 0.6667, 0.1667, 0.1273], ["N", 0.8333, 0.5, 0.1273], ["N", 0.0, 0.8333, 0.1273], ["N", 1.0, 0.3333, 0.1273], ["Ga", 0.1667, 0.6667, 0.17], ["Ga", 0.3333, 1.0, 0.17], ["Ga", 0.1667, 0.1667, 0.17], ["Ga", 0.3333, 0.5, 0.17], ["Ga", 0.5, 0.8333, 0.17], ["Ga", 0.5, 0.3333, 0.17], ["Ga", 0.6667, 0.6667, 0.17], ["Ga", 0.8333, 1.0, 0.17], ["Ga", 0.6667, 0.1667, 0.17], ["Ga", 0.8333, 0.5, 0.17], ["Ga", 0.0, 0.8333, 0.17], ["Ga", 1.0, 0.3333, 0.17], ["N", 0.0, 0.5, 0.184], ["N", 0.1667, 0.8333, 0.184], ["N", 0.0, 0.0, 0.184], ["N", 0.1667, 0.3333, 0.184], ["N", 0.3333, 0.6667, 0.184], ["N", 0.3333, 0.1667, 0.184], ["N", 0.5, 0.5, 0.184], ["N", 0.6667, 0.8333, 0.184], ["N", 0.5, 0.0, 0.184], ["N", 0.6667, 0.3333, 0.184], ["N", 0.8333, 0.6667, 0.184], ["N", 0.8333, 0.1667, 0.184], ["Ga", 0.0, 0.5, 0.2267], ["Ga", 0.1667, 0.8333, 0.2267], ["Ga", 0.0, 0.0, 0.2267], ["Ga", 0.1667, 0.3333, 0.2267], ["Ga", 0.3333, 0.6667, 0.2267], ["Ga", 0.3333, 0.1667, 0.2267], ["Ga", 0.5, 0.5, 0.2267], ["Ga", 0.6667, 0.8333, 0.2267], ["Ga", 0.5, 0.0, 0.2267], ["Ga", 0.6667, 0.3333, 0.2267], ["Ga", 0.8333, 0.6667, 0.2267], ["Ga", 0.8333, 0.1667, 0.2267], ["N", 0.1667, 0.6667, 0.2406], ["N", 0.3333, 1.0, 0.2406], ["N", 0.1667, 0.1667, 0.2406], ["N", 0.3333, 0.5, 0.2406], ["N", 0.5, 0.8333, 0.2406], ["N", 0.5, 0.3333, 0.2406], ["N", 0.6667, 0.6667, 0.2406], ["N", 0.8333, 1.0, 0.2406], ["N", 0.6667, 0.1667, 0.2406], ["N", 0.8333, 0.5, 0.2406], ["N", 0.0, 0.8333, 0.2406], ["N", 1.0, 0.3333, 0.2406], ["H", 0.3333, 1.0, 0.2629], ["H", 0.1667, 0.1667, 0.2629], ["H", 0.3333, 0.5, 0.2629], ["H", 0.5, 0.8333, 0.2629], ["H", 0.6667, 0.6667, 0.2629], ["H", 0.6667, 0.1667, 0.2629], ["H", 0.8333, 0.5, 0.2629], ["H", 0.0, 0.8333, 0.2629], ["H", 1.0, 0.3333, 0.2629], ["O", 0.2709, 0.3717, 0.9146], ["Hf", 0.2802, 0.742, 0.8606], ["O", 0.2288, 0.0912, 0.8041], ["N", 0.1326, 0.8321, 0.653], ["N", 0.4884, 0.5002, 0.6553], ["O", 0.1602, 0.5072, 0.7819], ["Si", 0.8785, 0.7868, 0.7873], ["O", 0.698, 0.8254, 0.9585], ["N", 0.7044, 0.0298, 0.9086], ["O", 0.4804, 0.2785, 0.9142], ["O", 0.5432, 0.2401, 0.8161], ["N", 0.6459, 0.3138, 0.9604], ["Hf", 0.8426, 0.0141, 0.939], ["Hf", 0.1853, 0.4897, 0.9414], ["Si", 0.3345, 0.8327, 0.943], ["N", 0.1558, 0.0144, 0.9096], ["O", 0.0057, 0.1534, 0.9105], ["O", 0.0012, 0.6911, 0.8985], ["Hf", 0.1603, 0.3506, 0.7511], ["Hf", 0.5383, 0.8414, 0.8982], ["O", 0.493, 0.6724, 0.7647], ["Hf", 0.4866, 0.8364, 0.7535], ["N", 0.7868, 0.7526, 0.7541], ["Hf", 0.6918, 0.6602, 0.9304], ["O", 0.7109, 0.0692, 0.8204], ["O", 0.5367, 0.488, 0.9572], ["Hf", 0.4978, 0.6956, 0.6787], ["Hf", 0.0544, 0.0667, 0.82], ["Hf", 0.9309, 0.7008, 0.7316], ["N", 0.3652, 0.0946, 0.7579], ["Si", 0.8211, 0.9939, 0.6636], ["O", 0.9671, 0.302, 0.8569], ["Hf", 0.0784, 0.4337, 0.8226], ["O", 0.4993, 0.2786, 0.7121], ["O", 0.0809, 0.6112, 0.84], ["O", 0.1193, 0.1739, 0.8574], ["O", 0.5979, 0.1683, 0.8649], ["O", 0.8591, 0.8474, 0.9123], ["O", 0.3726, 0.4104, 0.8078], ["Hf", 0.6831, 0.3424, 0.7331], ["O", 0.2407, 0.1285, 0.7049], ["N", 0.095, 0.4817, 0.9025], ["N", 0.9602, 0.189, 0.7458], ["N", 0.9996, 0.8829, 0.8459], ["Hf", 0.9405, 0.242, 0.6997], ["O", 0.7176, 0.254, 0.768], ["N", 0.8416, 0.6438, 0.8076], ["O", 0.8434, 0.1447, 0.6516], ["N", 0.6045, 0.4225, 0.7701], ["O", 0.3197, 0.3033, 0.7496], ["Hf", 0.7382, 0.4215, 0.8042], ["Hf", 0.6918, 0.8713, 0.8302], ["O", 0.4632, 0.9486, 0.7879], ["Hf", 0.602, 0.3649, 0.8781], ["O", 0.3589, 0.6822, 0.6524], ["N", 0.1908, 0.8306, 0.9571], ["Hf", 0.1522, 0.3558, 0.8808], ["Hf", 0.9287, 0.4964, 0.9184], ["O", 0.3551, 0.2183, 0.9628], ["O", 0.8201, 0.9895, 0.8611], ["O", 0.0319, 0.6784, 0.699], ["Si", 0.0031, 0.6652, 0.6642], ["Hf", 0.8615, 0.9667, 0.7386], ["O", 0.6963, 0.9789, 0.7579], ["Hf", 0.5937, 0.5771, 0.7467], ["O", 0.0141, 0.534, 0.6512], ["Hf", 0.2558, 0.9254, 0.7852], ["N", 0.8618, 0.9286, 0.7987], ["Hf", 0.9405, 0.6762, 0.848], ["Hf", 0.1126, 0.9755, 0.6762], ["O", 0.5594, 0.6798, 0.905], ["Hf", 0.0017, 0.9907, 0.8821], ["Hf", 0.0419, 0.8334, 0.9323], ["O", 0.6486, 0.3365, 0.6529], ["O", 0.781, 0.3025, 0.9039], ["Si", 0.4268, 0.5096, 0.8373], ["N", 0.4858, 0.9747, 0.9549], ["O", 0.9599, 0.9852, 0.6512], ["O", 0.2525, 0.7603, 0.7582], ["O", 0.0419, 0.8443, 0.7731], ["N", 0.8108, 0.1481, 0.9619], ["N", 0.5094, 0.8618, 0.8543], ["N", 0.0142, 0.4941, 0.957], ["Hf", 0.189, 0.1802, 0.9347], ["O", 0.7208, 0.5226, 0.9063], ["O", 0.2725, 0.1548, 0.6521], ["Si", 0.1314, 0.5946, 0.7555], ["O", 0.485, 0.5467, 0.7086], ["O", 0.9865, 0.8982, 0.7127], ["O", 0.886, 0.3645, 0.8062], ["O", 0.1537, 0.3114, 0.706], ["N", 0.7411, 0.5389, 0.7169], ["O", 0.4927, 0.8133, 0.7107], ["Si", 0.3534, 0.1876, 0.731], ["Hf", 0.499, 0.0258, 0.8302], ["N", 0.289, 0.891, 0.832], ["N", 0.2759, 0.5159, 0.8492], ["O", 0.565, 0.663, 0.8307], ["O", 0.0217, 0.0121, 0.9599], ["O", 0.1532, 0.5084, 0.7296], ["N", 0.8315, 0.0241, 0.699], ["O", 0.041, 0.2417, 0.801], ["O", 0.6762, 0.8515, 0.6529], ["O", 0.1683, 0.3362, 0.6507], ["O", 0.9768, 0.5743, 0.7564], ["Hf", 0.3021, 0.3291, 0.6758], ["O", 0.8624, 0.6866, 0.9574], ["Hf", 0.7747, 0.1591, 0.8723], ["Hf", 0.4137, 0.2696, 0.7899], ["Hf", 0.6623, 0.495, 0.6738], ["N", 0.3382, 0.8013, 0.9055], ["O", 0.7695, 0.4663, 0.8498], ["O", 0.8138, 0.3076, 0.7091], ["Si", 0.5123, 0.3282, 0.948], ["Hf", 0.661, 0.1538, 0.9394], ["N", 0.8404, 0.6472, 0.6547], ["Hf", 0.8259, 0.1694, 0.783], ["O", 0.1506, 0.3148, 0.9633], ["O", 0.3318, 0.684, 0.9583], ["O", 0.4797, 0.4249, 0.8591]]}, "structure_after_r2scan": {"lattice_angstrom": [[9.567, 5.524, 0.0], [-9.567, 5.524, 0.0], [0.0, 0.0, 45.83]], "sites_fractional": [["Ga", 0.9959, 0.5026, 0.6119], ["Ga", 0.1611, 0.8322, 0.613], ["Ga", 0.9944, 0.9973, 0.6091], ["Ga", 0.1598, 0.3328, 0.6109], ["Ga", 0.3261, 0.6646, 0.6129], ["Ga", 0.3234, 0.1657, 0.6123], ["Ga", 0.4877, 0.4962, 0.6156], ["Ga", 0.6627, 0.8318, 0.61], ["Ga", 0.4966, 0.0004, 0.6055], ["Ga", 0.6604, 0.338, 0.6147], ["Ga", 0.8296, 0.6645, 0.6151], ["Ga", 0.8329, 0.1698, 0.6117], ["N", 0.1651, 0.6691, 0.5977], ["N", 0.3291, 0.0007, 0.5987], ["N", 0.1587, 0.1648, 0.5968], ["N", 0.3276, 0.5002, 0.598], ["N", 0.4972, 0.8336, 0.5977], ["N", 0.491, 0.3314, 0.599], ["N", 0.6605, 0.6631, 0.5998], ["N", 0.8276, 0.0001, 0.5973], ["N", 0.6644, 0.17, 0.5996], ["N", 0.827, 0.4984, 0.5981], ["N", 0.9931, 0.8307, 0.5975], ["N", 0.9945, 0.3354, 0.5979], ["Ga", 0.1666, 0.6668, 0.5558], ["Ga", 0.3305, 1.0, 0.5552], ["Ga", 0.166, 0.1669, 0.5549], ["Ga", 0.3336, 0.5001, 0.5559], ["Ga", 0.4992, 0.8315, 0.5547], ["Ga", 0.4991, 0.3339, 0.5566], ["Ga", 0.6662, 0.6645, 0.5566], ["Ga", 0.8329, 0.0001, 0.5549], ["Ga", 0.6683, 0.1698, 0.5555], ["Ga", 0.8325, 0.5002, 0.5562], ["Ga", 0.9982, 0.8316, 0.5556], ["Ga", 0.0, 0.3346, 0.5555], ["N", 0.0, 0.5, 0.5416], ["N", 0.1667, 0.8333, 0.5416], ["N", 0.0, 0.0, 0.5416], ["N", 0.1667, 0.3333, 0.5416], ["N", 0.3333, 0.6667, 0.5416], ["N", 0.3333, 0.1667, 0.5416], ["N", 0.5, 0.5, 0.5416], ["N", 0.6667, 0.8333, 0.5416], ["N", 0.5, 0.0, 0.5416], ["N", 0.6667, 0.3333, 0.5416], ["N", 0.8333, 0.6667, 0.5416], ["N", 0.8333, 0.1667, 0.5416], ["Ga", 0.0, 0.5, 0.4989], ["Ga", 0.1667, 0.8333, 0.4989], ["Ga", 0.0, 0.0, 0.4989], ["Ga", 0.1667, 0.3333, 0.4989], ["Ga", 0.3333, 0.6667, 0.4989], ["Ga", 0.3333, 0.1667, 0.4989], ["Ga", 0.5, 0.5, 0.4989], ["Ga", 0.6667, 0.8333, 0.4989], ["Ga", 0.5, 0.0, 0.4989], ["Ga", 0.6667, 0.3333, 0.4989], ["Ga", 0.8333, 0.6667, 0.4989], ["Ga", 0.8333, 0.1667, 0.4989], ["N", 0.1667, 0.6667, 0.4849], ["N", 0.3333, 1.0, 0.4849], ["N", 0.1667, 0.1667, 0.4849], ["N", 0.3333, 0.5, 0.4849], ["N", 0.5, 0.8333, 0.4849], ["N", 0.5, 0.3333, 0.4849], ["N", 0.6667, 0.6667, 0.4849], ["N", 0.8333, 1.0, 0.4849], ["N", 0.6667, 0.1667, 0.4849], ["N", 0.8333, 0.5, 0.4849], ["N", 0.0, 0.8333, 0.4849], ["N", 1.0, 0.3333, 0.4849], ["Ga", 0.1667, 0.6667, 0.4422], ["Ga", 0.3333, 1.0, 0.4422], ["Ga", 0.1667, 0.1667, 0.4422], ["Ga", 0.3333, 0.5, 0.4422], ["Ga", 0.5, 0.8333, 0.4422], ["Ga", 0.5, 0.3333, 0.4422], ["Ga", 0.6667, 0.6667, 0.4422], ["Ga", 0.8333, 1.0, 0.4422], ["Ga", 0.6667, 0.1667, 0.4422], ["Ga", 0.8333, 0.5, 0.4422], ["Ga", 0.0, 0.8333, 0.4422], ["Ga", 1.0, 0.3333, 0.4422], ["N", 0.0, 0.5, 0.4282], ["N", 0.1667, 0.8333, 0.4282], ["N", 0.0, 0.0, 0.4282], ["N", 0.1667, 0.3333, 0.4282], ["N", 0.3333, 0.6667, 0.4282], ["N", 0.3333, 0.1667, 0.4282], ["N", 0.5, 0.5, 0.4282], ["N", 0.6667, 0.8333, 0.4282], ["N", 0.5, 0.0, 0.4282], ["N", 0.6667, 0.3333, 0.4282], ["N", 0.8333, 0.6667, 0.4282], ["N", 0.8333, 0.1667, 0.4282], ["Ga", 0.0, 0.5, 0.3855], ["Ga", 0.1667, 0.8333, 0.3855], ["Ga", 0.0, 0.0, 0.3855], ["Ga", 0.1667, 0.3333, 0.3855], ["Ga", 0.3333, 0.6667, 0.3855], ["Ga", 0.3333, 0.1667, 0.3855], ["Ga", 0.5, 0.5, 0.3855], ["Ga", 0.6667, 0.8333, 0.3855], ["Ga", 0.5, 0.0, 0.3855], ["Ga", 0.6667, 0.3333, 0.3855], ["Ga", 0.8333, 0.6667, 0.3855], ["Ga", 0.8333, 0.1667, 0.3855], ["N", 0.1667, 0.6667, 0.3716], ["N", 0.3333, 1.0, 0.3716], ["N", 0.1667, 0.1667, 0.3716], ["N", 0.3333, 0.5, 0.3716], ["N", 0.5, 0.8333, 0.3716], ["N", 0.5, 0.3333, 0.3716], ["N", 0.6667, 0.6667, 0.3716], ["N", 0.8333, 1.0, 0.3716], ["N", 0.6667, 0.1667, 0.3716], ["N", 0.8333, 0.5, 0.3716], ["N", 0.0, 0.8333, 0.3716], ["N", 1.0, 0.3333, 0.3716], ["H", 0.3333, 1.0, 0.3493], ["H", 0.1667, 0.1667, 0.3493], ["H", 0.3333, 0.5, 0.3493], ["H", 0.5, 0.8333, 0.3493], ["H", 0.6667, 0.6667, 0.3493], ["H", 0.6667, 0.1667, 0.3493], ["H", 0.8333, 0.5, 0.3493], ["H", 0.0, 0.8333, 0.3493], ["H", 1.0, 0.3333, 0.3493], ["Ga", 0.0038, 0.4997, 0.998], ["Ga", 0.1757, 0.8332, 0.9981], ["Ga", 0.0079, 0.0008, 0.0014], ["Ga", 0.1657, 0.3293, 0.0032], ["Ga", 0.3393, 0.6721, 0.0007], ["Ga", 0.3415, 0.1705, 0.003], ["Ga", 0.5089, 0.5004, 0.9999], ["Ga", 0.6748, 0.8339, 0.9991], ["Ga", 0.5041, 0.9993, 0.9974], ["Ga", 0.6729, 0.3328, 0.0006], ["Ga", 0.8436, 0.668, 0.9982], ["Ga", 0.8369, 0.168, 0.0017], ["N", 0.1713, 0.6665, 0.0142], ["N", 0.3394, 0.0015, 0.0136], ["N", 0.1725, 0.1662, 0.0155], ["N", 0.3403, 0.5023, 0.0124], ["N", 0.5082, 0.8346, 0.0133], ["N", 0.507, 0.3374, 0.0154], ["N", 0.6744, 0.6668, 0.0129], ["N", 0.8398, 0.9987, 0.0144], ["N", 0.6667, 0.1636, 0.0149], ["N", 0.8394, 0.502, 0.0135], ["N", 0.0083, 0.8336, 0.0133], ["N", 0.0024, 0.3351, 0.0154], ["Ga", 0.1664, 0.6663, 0.0563], ["Ga", 0.3342, 0.9993, 0.0562], ["Ga", 0.167, 0.166, 0.0576], ["Ga", 0.335, 0.5012, 0.0563], ["Ga", 0.5017, 0.8345, 0.0561], ["Ga", 0.5015, 0.3344, 0.0573], ["Ga", 0.6683, 0.667, 0.056], ["Ga", 0.8338, 0.9997, 0.0567], ["Ga", 0.6656, 0.1657, 0.0566], ["Ga", 0.8345, 0.5005, 0.056], ["Ga", 0.0013, 0.8328, 0.0561], ["Ga", 0.9994, 0.3342, 0.0571], ["N", 0.0, 0.5, 0.0706], ["N", 0.1667, 0.8333, 0.0706], ["N", 0.0, 0.0, 0.0706], ["N", 0.1667, 0.3333, 0.0706], ["N", 0.3333, 0.6667, 0.0706], ["N", 0.3333, 0.1667, 0.0706], ["N", 0.5, 0.5, 0.0706], ["N", 0.6667, 0.8333, 0.0706], ["N", 0.5, 0.0, 0.0706], ["N", 0.6667, 0.3333, 0.0706], ["N", 0.8333, 0.6667, 0.0706], ["N", 0.8333, 0.1667, 0.0706], ["Ga", 0.0, 0.5, 0.1133], ["Ga", 0.1667, 0.8333, 0.1133], ["Ga", 0.0, 0.0, 0.1133], ["Ga", 0.1667, 0.3333, 0.1133], ["Ga", 0.3333, 0.6667, 0.1133], ["Ga", 0.3333, 0.1667, 0.1133], ["Ga", 0.5, 0.5, 0.1133], ["Ga", 0.6667, 0.8333, 0.1133], ["Ga", 0.5, 0.0, 0.1133], ["Ga", 0.6667, 0.3333, 0.1133], ["Ga", 0.8333, 0.6667, 0.1133], ["Ga", 0.8333, 0.1667, 0.1133], ["N", 0.1667, 0.6667, 0.1273], ["N", 0.3333, 1.0, 0.1273], ["N", 0.1667, 0.1667, 0.1273], ["N", 0.3333, 0.5, 0.1273], ["N", 0.5, 0.8333, 0.1273], ["N", 0.5, 0.3333, 0.1273], ["N", 0.6667, 0.6667, 0.1273], ["N", 0.8333, 1.0, 0.1273], ["N", 0.6667, 0.1667, 0.1273], ["N", 0.8333, 0.5, 0.1273], ["N", 0.0, 0.8333, 0.1273], ["N", 1.0, 0.3333, 0.1273], ["Ga", 0.1667, 0.6667, 0.17], ["Ga", 0.3333, 1.0, 0.17], ["Ga", 0.1667, 0.1667, 0.17], ["Ga", 0.3333, 0.5, 0.17], ["Ga", 0.5, 0.8333, 0.17], ["Ga", 0.5, 0.3333, 0.17], ["Ga", 0.6667, 0.6667, 0.17], ["Ga", 0.8333, 1.0, 0.17], ["Ga", 0.6667, 0.1667, 0.17], ["Ga", 0.8333, 0.5, 0.17], ["Ga", 0.0, 0.8333, 0.17], ["Ga", 1.0, 0.3333, 0.17], ["N", 0.0, 0.5, 0.184], ["N", 0.1667, 0.8333, 0.184], ["N", 0.0, 0.0, 0.184], ["N", 0.1667, 0.3333, 0.184], ["N", 0.3333, 0.6667, 0.184], ["N", 0.3333, 0.1667, 0.184], ["N", 0.5, 0.5, 0.184], ["N", 0.6667, 0.8333, 0.184], ["N", 0.5, 0.0, 0.184], ["N", 0.6667, 0.3333, 0.184], ["N", 0.8333, 0.6667, 0.184], ["N", 0.8333, 0.1667, 0.184], ["Ga", 0.0, 0.5, 0.2267], ["Ga", 0.1667, 0.8333, 0.2267], ["Ga", 0.0, 0.0, 0.2267], ["Ga", 0.1667, 0.3333, 0.2267], ["Ga", 0.3333, 0.6667, 0.2267], ["Ga", 0.3333, 0.1667, 0.2267], ["Ga", 0.5, 0.5, 0.2267], ["Ga", 0.6667, 0.8333, 0.2267], ["Ga", 0.5, 0.0, 0.2267], ["Ga", 0.6667, 0.3333, 0.2267], ["Ga", 0.8333, 0.6667, 0.2267], ["Ga", 0.8333, 0.1667, 0.2267], ["N", 0.1667, 0.6667, 0.2406], ["N", 0.3333, 1.0, 0.2406], ["N", 0.1667, 0.1667, 0.2406], ["N", 0.3333, 0.5, 0.2406], ["N", 0.5, 0.8333, 0.2406], ["N", 0.5, 0.3333, 0.2406], ["N", 0.6667, 0.6667, 0.2406], ["N", 0.8333, 1.0, 0.2406], ["N", 0.6667, 0.1667, 0.2406], ["N", 0.8333, 0.5, 0.2406], ["N", 0.0, 0.8333, 0.2406], ["N", 1.0, 0.3333, 0.2406], ["H", 0.3333, 1.0, 0.2629], ["H", 0.1667, 0.1667, 0.2629], ["H", 0.3333, 0.5, 0.2629], ["H", 0.5, 0.8333, 0.2629], ["H", 0.6667, 0.6667, 0.2629], ["H", 0.6667, 0.1667, 0.2629], ["H", 0.8333, 0.5, 0.2629], ["H", 0.0, 0.8333, 0.2629], ["H", 1.0, 0.3333, 0.2629], ["O", 0.2764, 0.3756, 0.9151], ["Hf", 0.291, 0.7511, 0.8595], ["O", 0.2443, 0.0986, 0.8023], ["N", 0.1316, 0.8286, 0.6529], ["N", 0.4718, 0.4935, 0.6573], ["O", 0.1768, 0.5173, 0.7828], ["Si", 0.8983, 0.796, 0.7881], ["O", 0.7051, 0.8261, 0.9588], ["N", 0.7105, 0.0321, 0.9089], ["O", 0.4852, 0.2843, 0.9138], ["O", 0.5537, 0.2499, 0.8165], ["N", 0.6498, 0.3148, 0.9602], ["Hf", 0.8485, 0.0144, 0.9387], ["Hf", 0.1862, 0.4894, 0.9418], ["Si", 0.3403, 0.8348, 0.9427], ["N", 0.162, 0.0175, 0.9097], ["O", 0.0121, 0.155, 0.9105], ["O", 0.0079, 0.6936, 0.8984], ["Hf", 0.1676, 0.3563, 0.7524], ["Hf", 0.5464, 0.8441, 0.8973], ["O", 0.5042, 0.6801, 0.7629], ["Hf", 0.4993, 0.8466, 0.7529], ["N", 0.8053, 0.7599, 0.7552], ["Hf", 0.6986, 0.6621, 0.9301], ["O", 0.7244, 0.074, 0.8205], ["O", 0.5428, 0.4908, 0.9575], ["Hf", 0.5057, 0.7151, 0.6785], ["Hf", 0.0724, 0.0768, 0.8192], ["Hf", 0.9416, 0.6975, 0.7324], ["N", 0.3955, 0.1157, 0.7555], ["Si", 0.8265, 0.9984, 0.6639], ["O", 0.9777, 0.3037, 0.8569], ["Hf", 0.0898, 0.4411, 0.8229], ["O", 0.4956, 0.3058, 0.7098], ["O", 0.0921, 0.618, 0.8402], ["O", 0.129, 0.1779, 0.8572], ["O", 0.6086, 0.1728, 0.8646], ["O", 0.8663, 0.8486, 0.9122], ["O", 0.3825, 0.4192, 0.8079], ["Hf", 0.671, 0.3298, 0.7338], ["O", 0.2397, 0.127, 0.7051], ["N", 0.094, 0.4775, 0.9033], ["N", 0.9684, 0.1941, 0.7453], ["N", 0.0125, 0.8894, 0.8455], ["Hf", 0.9457, 0.2466, 0.7005], ["O", 0.733, 0.2659, 0.7689], ["N", 0.8558, 0.6501, 0.8079], ["O", 0.8419, 0.1449, 0.6518], ["N", 0.6156, 0.4286, 0.7705], ["O", 0.3234, 0.3084, 0.75], ["Hf", 0.7514, 0.4281, 0.8041], ["Hf", 0.7053, 0.877, 0.8299], ["O", 0.4811, 0.9633, 0.7867], ["Hf", 0.6087, 0.3662, 0.8775], ["O", 0.3647, 0.6945, 0.6513], ["N", 0.1965, 0.8328, 0.9571], ["Hf", 0.1622, 0.3621, 0.8809], ["Hf", 0.9294, 0.4979, 0.9187], ["O", 0.3599, 0.2213, 0.9628], ["O", 0.8237, 0.988, 0.8623], ["O", 0.0391, 0.677, 0.699], ["Si", 0.0022, 0.663, 0.6646], ["Hf", 0.8746, 0.9711, 0.739], ["O", 0.7094, 0.9822, 0.758], ["Hf", 0.6173, 0.5926, 0.7475], ["O", 0.0093, 0.5301, 0.6512], ["Hf", 0.2752, 0.9383, 0.7842], ["N", 0.8791, 0.9377, 0.7988], ["Hf", 0.95, 0.6813, 0.8484], ["Hf", 0.11, 0.9687, 0.6767], ["O", 0.5675, 0.6828, 0.9048], ["Hf", 0.01, 0.995, 0.8815], ["Hf", 0.0489, 0.8359, 0.9319], ["O", 0.6411, 0.3465, 0.6537], ["O", 0.7849, 0.3031, 0.9041], ["Si", 0.4362, 0.5167, 0.8377], ["N", 0.4908, 0.9758, 0.9555], ["O", 0.9608, 0.9841, 0.651], ["O", 0.2702, 0.7705, 0.7582], ["O", 0.0604, 0.8532, 0.7736], ["N", 0.8151, 0.1473, 0.9618], ["N", 0.5187, 0.8679, 0.8538], ["N", 0.0163, 0.4957, 0.9572], ["Hf", 0.1944, 0.1831, 0.9346], ["O", 0.728, 0.5237, 0.9063], ["O", 0.2674, 0.1444, 0.6513], ["Si", 0.15, 0.605, 0.7565], ["O", 0.5731, 0.6149, 0.7057], ["O", 0.9916, 0.8948, 0.7131], ["O", 0.8969, 0.3675, 0.8076], ["O", 0.1648, 0.3206, 0.7064], ["N", 0.7539, 0.5308, 0.719], ["O", 0.493, 0.8275, 0.7097], ["Si", 0.3578, 0.1987, 0.73], ["Hf", 0.5134, 0.0337, 0.8295], ["N", 0.3034, 0.8984, 0.8301], ["N", 0.2872, 0.5248, 0.8499], ["O", 0.5764, 0.6691, 0.8311], ["O", 0.0273, 0.0139, 0.9601], ["O", 0.1663, 0.5164, 0.7304], ["N", 0.8427, 0.028, 0.6993], ["O", 0.057, 0.2511, 0.7998], ["O", 0.6791, 0.8582, 0.6527], ["O", 0.1506, 0.3186, 0.6503], ["O", 0.9969, 0.5861, 0.7586], ["Hf", 0.2911, 0.3167, 0.6745], ["O", 0.8683, 0.6869, 0.9574], ["Hf", 0.7851, 0.164, 0.8726], ["Hf", 0.4284, 0.2824, 0.7899], ["Hf", 0.6587, 0.5038, 0.6773], ["N", 0.3465, 0.8052, 0.9052], ["O", 0.7779, 0.4729, 0.8501], ["O", 0.8052, 0.293, 0.7104], ["Si", 0.5171, 0.3311, 0.9477], ["Hf", 0.6657, 0.1537, 0.9395], ["N", 0.84, 0.6498, 0.6564], ["Hf", 0.8376, 0.1764, 0.7831], ["O", 0.1521, 0.3145, 0.9635], ["O", 0.3338, 0.6847, 0.9585], ["O", 0.4866, 0.43, 0.8595]]}, "definitions": "The barrier for holes is the channel's valence edge less the insulator's, and that for electrons is the insulator's conduction edge less the channel's. By our own rule, the glass's valence edge passes over one filled level for every 20 anions, which in oxides usually puts it 0.2 to 0.7 eV under the highest, and with nitrogen can put it further. Its conduction edge passes over up to as many empty levels that are spread over fewer than ten atoms.", "run_times": ["r²SCAN and HSE06 on the channel's crystal (4 atoms): 11 s on 16 vCPUs (Intel Xeon).", "melt, quench and vibrations of the glass with PET-MAD, 6 runs (107 atoms): 1,680 to 2,233 s each on 4 vCPUs (AMD EPYC).", "r²SCAN relaxation of the glass in the DFT code, 6 runs (107 atoms): 261 to 727 s each on 16 vCPUs (AMD EPYC, Intel Xeon).", "levels of the glass in the DFT code, once with HSE06 and twice with dielectric-dependent PBE0, 6 runs (107 atoms): 474 to 997 s each on 16 vCPUs (AMD EPYC, Intel Xeon).", "melt and quench of the insulator on the channel with PET-MAD, 10 runs (288 atoms): 1,169 to 2,552 s each on 16 vCPUs (AMD EPYC).", "r²SCAN relaxation of the stack in the DFT code, 10 runs (378 atoms): 394 to 1,116 s each on 16 vCPUs (AMD EPYC, Intel Xeon)."]}